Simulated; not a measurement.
{"material": "amorphous SiO₂/largely crystalline HfO₂ with an oxide layer of 50% Al and 50% Na", "family": "dipole layers between amorphous silica and largely crystalline hafnia", "design": {"dopant": "Na", "codopant": "Al", "share": 50}, "added_cations_1e14_per_cm2": {"Al": 3.63, "Na": 3.63}, "method": "Learned potentials made this structure. NEP89 quenched the two films, and PET-MAD relaxed them, and then, with every mass set to 25 u, melted the middle of the stack at 5000 K, held it at 3200 K for 4.5 ps, cooled it to 1400 K in 9 ps and then to 100 K, and relaxed it. r²SCAN at 500 eV (PAW, Γ point, dipole correction) then relaxed it for up to 12 steps, towards 0.12 eV/Å. Atoms tagged 0 stayed where the potentials put them, and those tagged 2 moved as one body. The undoped stacks' and crystalline oxides' values were calculated beforehand in the DFT code, with the same PAW files. A threshold shift is the vacuum step of a blank, which is the same stack with a layer of HfO₂, less this stack's.", "check_against_measurements": "This method missed its check: for six elements, differences between mean shifts were 0.32 V off, where 0.25 was allowed and predicting no change gives 0.44. That supports a large change's direction, and not its size. The other quantities are unchecked. Measured with Al alone, in other stacks: +40 mV for each 10¹⁴/cm² (Suarez-Segovia et al., IEEE Electron Device Letters), and +0.12 V for 0.56 nm of its oxide (Zheng et al., IEEE Transactions on Electron Devices, 2022). No measured shift was compared for Na.", "limits": "There is no silicon channel, gate metal or fixed charge, and the layer was put at the interface by hand. The potentials have no explicit long-range electrostatics. PET-MAD's energies favour large dipoles more than r²SCAN's do, so it probably exaggerates differences between layers. The slab's free faces can set its gap. The melt's height is fixed by an assumed volume for each oxide, which the added thickness mostly repeats.", "note": "This is one small glass. Its step scatters from glass to glass by 0.6 to 1.2 V, depending on the layer, so only the mean of many is a prediction. A state's shares are as the DFT code divides it among the atoms, and another division would give other shares.", "zero_of_the_shifts": "The blank only adds HfO₂ to HfO₂, which should shift nothing, yet its vacuum step lies 0.26 ± 0.05 V from that of the stack with no layer, for an unknown cause. So the zero of these shifts is unsure by about that much, and those from the blank were mostly more negative than the measured ones.", "threshold_shift_of_all_cells_V": {"mean": -0.811, "standard_error": 0.077, "cells": 125, "mean_from_the_stack_with_no_layer": -0.545}, "r2SCAN": {"vacuum_step_hafnia_less_silica_eV": -2.084, "slab_gap_eV": 2.834, "highest_filled_state_shares": {"Si": 0.05, "O": 0.93, "Hf": 0.0, "Na": 0.01, "Al": 0.0}, "lowest_empty_state_shares": {"Si": 0.0, "O": 0.4, "Hf": 0.6, "Na": 0.0, "Al": 0.0}, "threshold_shift_V": 0.836, "largest_force_left_eV_per_angstrom": 0.048, "dopants": {"Al": {"effective_coordination_number": 3.95, "oxygen_bond_angstrom": 1.773, "share_of_its_oxygens_on_Si": 0.27, "share_of_its_oxygens_on_Hf": 0.87}, "Na": {"effective_coordination_number": 4.32, "oxygen_bond_angstrom": 2.369, "share_of_its_oxygens_on_Si": 0.36, "share_of_its_oxygens_on_Hf": 0.64}}, "Si_O_Si_bridges": 44, "oxygens_on_one_Si": 8, "O_O_bonds": 0}, "structure_from_the_learned_potentials": {"cell_angstrom": [10.5, 10.5, 28.0], "elements": "Si O O O O O O Si O Si O O Si O Si Si O O O O O O O Si O Si Si Si O Si O O Si O Si O O O Si Si O O O O O O Si Si O O O O O O Si Si O O O O O Si Si O O O O Si O Si O Si Hf O O Hf O O Hf Hf Hf O O Hf O O Hf O O O O O O Hf Hf O O Hf O O O O O O O O Hf O O Hf O O Hf Hf O O Hf O O O O O O Hf O Hf O O O Hf O O O Hf Hf Hf Hf O O O O O Hf Hf O Na Al Al O Al Na O O O O Na Na O Al O", "tags": "1110101010101110100110010101011000111110100101100001110011010011010000012111122211122211212122121112111211122212212212112221211112122121212122221111111111111111", "positions_angstrom": [[6.745, 3.73, 11.36], [3.922, 9.213, 9.551], [1.43, 5.574, 12.844], [4.388, 4.452, 5.934], [2.988, 7.989, 11.675], [7.135, 4.186, 5.867], [1.001, 1.87, 11.896], [8.097, 5.47, 6.243], [5.183, 3.472, 10.823], [2.338, 1.19, 5.679], [6.035, 1.301, 9.662], [5.652, 2.505, 7.312], [5.148, 8.155, 9.4], [7.62, 6.513, 9.792], [10.388, 5.442, 12.257], [0.326, 8.301, 8.304], [5.59, 7.788, 12.497], [5.387, 7.601, 7.912], [7.51, 8.94, 6.845], [7.028, 9.978, 12.677], [3.974, 5.647, 12.522], [2.685, 3.723, 7.647], [7.8, 0.941, 7.436], [0.98, 3.105, 10.868], [9.202, 10.196, 5.29], [4.729, 1.979, 10.429], [0.176, 9.542, 5.621], [2.711, 4.642, 12.474], [9.549, 5.746, 5.542], [1.132, 0.299, 12.195], [10.141, 6.495, 11.034], [5.148, 8.707, 5.65], [6.307, 1.23, 8.083], [0.181, 9.492, 7.236], [2.558, 8.886, 10.363], [6.874, 4.888, 12.384], [9.506, 8.288, 9.271], [4.751, 6.81, 10.233], [7.374, 5.132, 8.965], [5.132, 10.328, 5.906], [9.509, 5.534, 13.548], [1.743, 5.409, 5.706], [5.978, 4.854, 8.148], [2.34, 4.003, 11.019], [0.517, 6.892, 7.513], [3.455, 1.881, 9.436], [4.325, 7.02, 11.784], [0.481, 6.482, 5.94], [0.49, 7.967, 5.154], [2.345, 2.781, 5.221], [3.814, 0.568, 5.361], [8.25, 8.016, 11.763], [1.61, 8.223, 9.259], [10.257, 3.995, 11.453], [2.765, 4.144, 6.076], [6.256, 7.944, 6.581], [7.604, 3.907, 9.959], [6.36, 8.914, 10.204], [8.501, 5.274, 7.818], [4.663, 1.21, 11.913], [6.557, 0.323, 5.244], [7.849, 10.387, 6.174], [6.763, 8.682, 11.768], [1.746, 10.175, 10.839], [1.267, 0.123, 5.049], [0.954, 2.606, 9.322], [5.297, 0.058, 7.532], [2.272, 2.344, 8.392], [1.971, 1.234, 7.262], [5.749, 4.013, 6.758], [7.004, 6.656, 5.963], [8.896, 7.31, 10.422], [9.927, 2.255, 22.516], [1.583, 2.068, 17.187], [7.362, 4.031, 19.171], [0.77, 5.828, 18.591], [4.096, 1.67, 18.582], [3.53, 4.004, 22.942], [2.087, 7.503, 21.421], [4.678, 5.752, 22.508], [3.153, 7.794, 17.242], [4.266, 9.564, 17.941], [4.872, 7.208, 18.159], [9.926, 5.755, 22.524], [5.927, 5.753, 20.924], [5.969, 0.502, 22.89], [0.496, 2.158, 18.768], [1.428, 3.991, 19.218], [8.778, 7.506, 22.951], [2.899, 3.393, 13.468], [8.781, 0.511, 22.95], [1.732, 0.483, 19.315], [8.779, 4.003, 22.946], [4.676, 9.25, 22.514], [0.512, 9.149, 18.854], [0.677, 9.248, 20.939], [6.713, 2.014, 17.068], [8.297, 4.143, 17.189], [7.467, 3.814, 15.41], [0.72, 4.006, 22.889], [7.125, 7.52, 19.41], [3.201, 0.401, 15.519], [9.865, 7.605, 18.164], [3.205, 9.251, 21.126], [9.759, 0.188, 18.638], [9.239, 2.447, 17.795], [9.396, 9.355, 14.309], [8.457, 2.256, 21.127], [0.721, 0.505, 22.889], [7.343, 7.505, 21.417], [10.02, 5.032, 17.248], [3.529, 7.503, 22.941], [9.928, 9.254, 22.526], [6.074, 5.784, 18.806], [8.456, 9.257, 21.14], [3.201, 5.753, 21.125], [3.78, 1.75, 14.078], [0.684, 2.254, 20.933], [5.86, 1.476, 14.216], [6.885, 0.505, 19.204], [0.675, 5.758, 20.937], [3.208, 2.252, 21.132], [5.97, 4.01, 22.889], [5.772, 2.467, 18.843], [3.53, 0.501, 22.945], [5.985, 9.105, 18.807], [4.923, 4.235, 18.376], [8.887, 0.287, 15.557], [3.309, 8.149, 15.352], [7.344, 0.506, 21.422], [1.861, 7.547, 19.286], [8.455, 5.756, 21.136], [5.969, 7.499, 22.885], [8.247, 0.599, 17.388], [7.34, 4.006, 21.417], [2.911, 0.581, 17.507], [4.676, 2.253, 22.521], [8.679, 7.783, 15.364], [5.93, 2.259, 20.938], [4.407, 2.907, 15.613], [0.72, 7.505, 22.899], [5.93, 9.249, 20.932], [2.092, 4.003, 21.416], [2.093, 0.502, 21.418], [2.098, 6.065, 17.154], [0.445, 6.41, 15.097], [6.363, 1.059, 12.591], [8.384, 7.591, 17.082], [10.225, 10.209, 12.661], [2.33, 9.481, 14.754], [8.681, 3.447, 13.412], [2.316, 0.134, 13.333], [7.325, 2.323, 11.985], [1.727, 9.325, 17.291], [7.442, 6.049, 17.292], [7.42, 6.145, 14.025], [3.057, 3.921, 17.099], [0.688, 8.894, 14.813], [6.125, 2.68, 15.497], [7.453, 9.141, 17.404]]}, "structure_after_r2SCAN": {"cell_angstrom": [10.5, 10.5, 28.0], "elements": "Si O O O O O O Si O Si O O Si O Si Si O O O O O O O Si O Si Si Si O Si O O Si O Si O O O Si Si O O O O O O Si Si O O O O O O Si Si O O O O O Si Si O O O O Si O Si O Si Hf O O Hf O O Hf Hf Hf O O Hf O O Hf O O O O O O Hf Hf O O Hf O O O O O O O O Hf O O Hf O O Hf Hf O O Hf O O O O O O Hf O Hf O O O Hf O O O Hf Hf Hf Hf O O O O O Hf Hf O Na Al Al O Al Na O O O O Na Na O Al O", "tags": "1110101010101110100110010101011000111110100101100001110011010011010000012111122211122211212122121112111211122212212212112221211112122121212122221111111111111111", "positions_angstrom": [[6.71, 3.726, 11.349], [3.884, 9.261, 9.514], [1.361, 5.621, 12.839], [4.388, 4.452, 5.934], [2.962, 8.08, 11.665], [7.135, 4.186, 5.867], [1.004, 1.949, 11.805], [8.097, 5.47, 6.243], [5.148, 3.45, 10.826], [2.338, 1.19, 5.679], [6.03, 1.301, 9.66], [5.652, 2.505, 7.312], [5.109, 8.198, 9.376], [7.605, 6.514, 9.798], [10.321, 5.477, 12.257], [0.326, 8.301, 8.304], [5.557, 7.833, 12.492], [5.387, 7.601, 7.912], [7.51, 8.94, 6.845], [7.001, 10.005, 12.725], [3.908, 5.719, 12.499], [2.685, 3.723, 7.647], [7.8, 0.941, 7.436], [0.929, 3.195, 10.796], [9.202, 10.196, 5.29], [4.714, 1.956, 10.412], [0.176, 9.542, 5.621], [2.641, 4.724, 12.397], [9.549, 5.746, 5.542], [1.006, 0.372, 12.079], [10.107, 6.552, 11.052], [5.148, 8.707, 5.65], [6.307, 1.23, 8.083], [0.181, 9.492, 7.236], [2.52, 8.937, 10.331], [6.823, 4.893, 12.364], [9.49, 8.301, 9.254], [4.711, 6.866, 10.227], [7.371, 5.131, 8.964], [5.132, 10.328, 5.906], [9.428, 5.584, 13.543], [1.743, 5.409, 5.706], [5.978, 4.854, 8.148], [2.262, 4.141, 10.923], [0.517, 6.892, 7.513], [3.425, 1.87, 9.449], [4.276, 7.09, 11.768], [0.481, 6.482, 5.94], [0.49, 7.967, 5.154], [2.345, 2.781, 5.221], [3.814, 0.568, 5.361], [8.209, 8.074, 11.74], [1.609, 8.193, 9.254], [10.199, 4.05, 11.424], [2.765, 4.144, 6.076], [6.256, 7.944, 6.581], [7.579, 3.898, 9.958], [6.311, 8.964, 10.204], [8.501, 5.274, 7.818], [4.619, 1.163, 11.878], [6.557, 0.323, 5.244], [7.849, 10.387, 6.174], [6.722, 8.727, 11.757], [1.631, 10.199, 10.751], [1.267, 0.123, 5.049], [0.923, 2.65, 9.269], [5.297, 0.058, 7.532], [2.272, 2.344, 8.392], [1.971, 1.234, 7.262], [5.749, 4.013, 6.758], [7.004, 6.656, 5.963], [8.868, 7.341, 10.408], [9.533, 2.515, 22.435], [1.252, 2.323, 17.102], [7.026, 4.289, 19.108], [0.437, 6.067, 18.502], [3.755, 1.93, 18.536], [3.135, 4.264, 22.861], [1.693, 7.762, 21.34], [4.284, 6.012, 22.428], [2.823, 8.037, 17.211], [3.944, 9.822, 17.854], [4.524, 7.468, 18.141], [9.532, 6.014, 22.443], [5.533, 6.013, 20.843], [5.575, 0.762, 22.809], [0.159, 2.401, 18.673], [1.071, 4.24, 19.156], [8.384, 7.765, 22.87], [2.835, 3.428, 13.322], [8.387, 0.771, 22.87], [1.387, 0.733, 19.23], [8.385, 4.263, 22.865], [4.282, 9.51, 22.433], [0.17, 9.397, 18.759], [0.283, 9.508, 20.858], [6.403, 2.209, 17.001], [7.964, 4.389, 17.135], [7.17, 4.016, 15.361], [0.326, 4.266, 22.808], [6.785, 7.781, 19.332], [2.868, 0.559, 15.457], [9.53, 7.869, 18.04], [2.811, 9.511, 21.046], [9.431, 0.433, 18.526], [8.908, 2.689, 17.706], [9.11, 9.562, 14.164], [8.062, 2.516, 21.046], [0.327, 0.764, 22.808], [6.948, 7.764, 21.336], [9.676, 5.282, 17.187], [3.135, 7.762, 22.86], [9.534, 9.514, 22.445], [5.743, 6.043, 18.711], [8.062, 9.516, 21.059], [2.807, 6.013, 21.044], [3.607, 1.777, 13.98], [0.29, 2.513, 20.852], [5.694, 1.568, 14.2], [6.561, 0.749, 19.135], [0.281, 6.017, 20.856], [2.814, 2.511, 21.051], [5.576, 4.269, 22.808], [5.443, 2.702, 18.746], [3.136, 0.76, 22.864], [5.664, 9.37, 18.718], [4.646, 4.479, 18.195], [8.616, 0.497, 15.439], [3.005, 8.307, 15.32], [6.95, 0.766, 21.342], [1.503, 7.799, 19.213], [8.06, 6.016, 21.055], [5.575, 7.759, 22.804], [7.945, 0.823, 17.257], [6.946, 4.266, 21.336], [2.588, 0.841, 17.429], [4.282, 2.513, 22.44], [8.371, 8.012, 15.228], [5.536, 2.519, 20.858], [4.135, 2.955, 15.548], [0.326, 7.765, 22.818], [5.536, 9.509, 20.851], [1.697, 4.262, 21.335], [1.699, 0.762, 21.337], [1.779, 6.29, 17.098], [0.282, 6.643, 15.03], [6.283, 1.087, 12.623], [8.06, 7.843, 16.946], [10.059, 10.374, 12.538], [2.036, 9.628, 14.7], [8.53, 3.544, 13.48], [2.171, 0.162, 13.228], [7.274, 2.326, 12.012], [1.404, 9.573, 17.215], [7.11, 6.312, 17.202], [7.308, 6.257, 13.934], [2.766, 4.156, 16.911], [0.389, 9.069, 14.727], [5.857, 2.848, 15.42], [7.122, 9.384, 17.292]]}, "run_times": ["melt and quench of 2 cells with the learned potential PET-MAD, 64 runs (160 atoms): 2,497 to 6,176 s each on 4 vCPUs (AMD EPYC, Intel Xeon).", "r²SCAN relaxation, 125 runs (160 atoms): 102 to 936 s each on 16 vCPUs (AMD EPYC, Intel Xeon).", "HSE06 single point, 4 runs (160 atoms): 386 to 855 s each on 16 vCPUs (AMD EPYC, Intel Xeon)."]}